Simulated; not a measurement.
{"formula": "BeTe", "space_group": "P-3m1", "property": "spin–orbit splittings at the band edges", "method": {"name": "r²SCAN with spin–orbit coupling", "program": "dft", "known_error": "In our tests on 11 semiconductors with no atom heavier than tellurium, r²SCAN's split-off energies were typically 5% under the measured ones (in Carrier and Wei, arXiv:cond-mat/0403409), while its gaps are usually too narrow, and its spin splittings have had only one test against measurement (Sakano et al., arXiv:1205.3005)."}, "notes": ["The bands, and so the gap, were made self-consistent with spin–orbit coupling, with no atom moved.", "The crystal has an inversion, which with time reversal keeps every level twofold, so no band's spins are split.", "The remaining notes are on the crystal's structure and ground state.", "The gap in r²SCAN+rVV10 is typically 20 to 30% too narrow, by our tests.", "With spin–orbit coupling a gap in r²SCAN+rVV10 is usually too narrow, so it needn't be nearer the real one than the gap without."], "caution": "Some of these results are doubtful; see the notes after them.", "values": {"r²SCAN_gap_without_the_coupling_eV": 2.26, "r²SCAN_gap_with_the_coupling_eV": 1.96, "valence_top_at": "Γ", "conduction_bottom_at": "M", "valence_spin_splitting_meV": 0, "valence_spin_splitting_coefficient_α_eV_Å": 0, "conduction_spin_splitting_meV": 0, "conduction_spin_splitting_coefficient_α_eV_Å": 0}, "measured": ["Measured on BeTe (F-43m): band gap 2.8 eV.", "Measured on BeTe (zinc blende, F-43m): band gap 2.8 eV (300 K, indirect, optical reflection)."], "structure": {"cell": {"a": 3.949, "c": 6.984}, "sites": [["Be", "2d", "1/3", "2/3", 0.1154], ["Te", "2d", "1/3", "2/3", 0.7552]], "relaxed_in": "r²SCAN+rVV10", "starting_structure": "a calculated one from the Alexandria database"}, "ground_state": {"method": "r²SCAN+rVV10", "program": "dft", "energy_above_hull_meV_per_atom": 108, "magnetic_order": "none"}, "notes_on_the_results": {"notes": ["Without the coupling, the valence edge at Γ has three levels within 525 meV. With it, the second pair of levels there lies 291 meV lower than the first, and the third 1.21 eV lower. The closest fit to one threefold level has a split-off energy of 954 meV. That doesn't count as a value, since levels so far apart may be unrelated, and fit by chance.", "Without the coupling, the conduction edge isn't a threefold level that lies clear of the other bands, so it gets no split-off energy.", "The remaining notes are on the crystal's structure and ground state.", "The crystal lies 108 meV per atom above another structure of this formula, one from the Materials Project in space group F-43m."]}, "run_times": {"this_property": ["r²SCAN single point, 2 runs (4 atoms): 5 s (144 k-points) and 5 s (450 k-points) on 4 vCPUs (AMD EPYC).", "r²SCAN single point with band energies, 2 runs (4 atoms, 144 k-points): 4 s (bands at 9 k-points) and 6 s (bands at 77 k-points) on 4 vCPUs (AMD EPYC).", "r²SCAN+SOC single point with band energies (4 atoms, 144 k-points, with a search for the band edges over many further k-points): 6 s on 16 vCPUs (AMD EPYC).", "Together these used 2.9 vCPU-minutes."]}}